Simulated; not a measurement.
{"formula": "CaLaRu2Si2", "space_group": "P4mm", "property": "Bader charges", "method": {"name": "r²SCAN, with Bader's analysis of the density", "program": "our DFT code", "known_error": "In our tests on over 100 crystals, our DFT code's and VASP's mean charges of an element differed by 0.01 e in the median, and by about 0.3 e at most, in perchlorates, where our DFT code's match a calculation with all the electrons."}, "notes": ["A Bader charge is not an oxidation state: in a salt it's usually smaller, and in an alloy it also counts how the atoms share the space.", "Our own script averages the atoms' charges, and gives any maximum of the density on a bond between two like atoms of a non-metal or metalloid to those atoms.", "Electrons between the atoms, as in an electride, count as an atom's unless the density has a maximum there."], "values": {"mean_charges_e": {"Ca": 1.33, "La": 1.32, "Ru": -1.03, "Si": -0.3}, "mean_basin_volumes_Å3": {"Ca": 15.1, "La": 26.0, "Ru": 19.7, "Si": 22.0}}, "structure": {"cell": {"a": 4.263, "c": 6.852}, "sites": [["Ca", "1a", 0, 0, 0], ["La", "1b", 0.5, 0.5, 0.3644], ["Ru", "2c", 0.5, 0, 0.6888], ["Si", "1a", 0, 0, 0.5209], ["Si", "1b", 0.5, 0.5, 0.8521]], "relaxed_in": "r²SCAN", "starting_structure": "a calculated one from the Open Quantum Materials Database"}, "ground_state": {"method": "r²SCAN", "program": "our DFT code", "energy_above_hull_meV_per_atom": 1, "magnetic_order": "none"}, "run_times": {"this_property": ["Our DFT code, r²SCAN single point with Bader charges (6 atoms, 640 k-points): 22 s on 4 vCPUs (AMD EPYC)."]}}